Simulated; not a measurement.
{"subject": "A step of wet etching: the Hf–N bond of Hf(NH₂)₃–NHHf(NH₂)₃, attacked in water by OH⁻, with 3 further water molecules", "context": "The cluster is a free molecule that stands for one site of a nitrogen-rich nitride of Hf, with no lattice to hold it. A metal starts with at most four neighbours here, fewer than it has in many solids, and so may react far more easily than its film. Its levels include its uptake of water, which is taken to be fast, so they aren't like for like with a nonmetal's. It can take up only the case's own few waters, which it shares with any second metal, so it may still have too few. The etchant is met in TMAH, KOH and ammonia baths. Clusters and etchants are crossed systematically, so this needn't be a workable etch, and one step's rate isn't a film's etch rate.", "cluster_smiles": "[NH2][Hf]([NH2])([NH2])[NH:2][Hf:1]([NH2])([NH2])[NH2]", "etchant_smiles": "[OH-:3]", "numbered_atoms": "1 is the centre, 2 leaves it, and 3 or an atom like it attacks. Protons on N, O, S and halogens are free to move, so the names are of the starting forms.", "total_charge": -1, "method": {"search": "A learned potential (OrbMol-v2), with a correction for the solvent that we fitted to DFT, searched at random for the complexes, intermediates and saddles, with protons passing directly or by way of the other molecules. It kept only paths on which the named etchant breaks the named bond, though a water may bind the centre too, and which leave the cluster's other bonds whole. So an attack by another of the molecules, on another bond or on a capping group may be faster. It also left out structures with a further bridge to a metal, which can be much lower. Most of that search ran on a quicker network that we taught to copy the potential, which then refined the lowest. A second search tried more of the waters on each metal, and other ways of sharing them and their protons, at the minima and saddles of the likelier paths, and a third did so again at those that then seemed to decide the barrier. DFT converged those that seemed clearly lower, and ωB97M-V chose among them. B3LYP-D4 binds each of a metal's ligands about 10 kJ/mol more weakly than ωB97M-V. That, and its liking for H₃O⁺, were then allowed for in choosing those forms, the paths and the side wells. All structures are closed shells, so no path by way of radicals, or of the solid's own electrons and holes, was searched.", "structures_and_vibrations": "B3LYP-D4 in PySCF, in a C-PCM continuum of water with SMD's radii (but at least 2 Å for metals), then converged the lowest candidates, followed each saddle downhill to both its ends by relaxations in short steps, and gave the vibrations, by differences of its forces. Its basis is def2-SVP on H to F, and def2-TZVP on heavier atoms without the main groups' f functions, with diffuse functions on N, chalcogens and halogens. Every structure, vibration and energy here is from DFT or beyond. ", "energies": "Final energies are single points by PySCF, in the def2-TZVPD basis with density fitting, in SMD's continuum of water at 25 °C, with SMD18's radii for Br and I and at least 2 Å for each metal. Elements past Kr have def2's scalar-relativistic core potentials, and there is no other relativity, no spin–orbit coupling and no counterpoise correction. The second continuum is C-PCM, with 1.2 times the van der Waals radii (1.32 Å for H, and at least 2.4 Å for metals) and no surface tensions. The values in a vacuum are on the same structures. There most ions with two or more negative charges don't bind their last electrons, which only the basis holds in. CCSD(T) is a composite estimate of its basis limit in a vacuum, with ωB97M-V's solvation energy added: Hartree–Fock in quadruple zeta, MP2's correlation extrapolated from triple and quadruple zeta (both by PySCF), and Psi4's DLPNO-CCSD(T) less its local MP2 in triple zeta, with its normal cut-offs, but for a tight one on pairs and looser ones on triples. The bases are jun-cc-pV(n+d)Z for H, B to F and Al to Cl, cc-pwCVnZ for the d block, and aug-cc-pwCVnZ less its highest diffuse shell for the heavier p block, with core potentials from Cu on. The d block's outer cores and the heavier p block's d shells are correlated, and other cores are frozen. On 14 small reactions of ours, the local approximation was 0.014 eV (0.6% of their mean size) from canonical CCSD(T) on average, and at most 0.04 eV (3%), and bound every complex a little too weakly.", "charges_and_bond_orders": "Charges, Wiberg's bond orders (both in intrinsic atomic orbitals) and frontier levels are ωB97M-V's in SMD. Atoms are numbered by their lines in that point's own structure, and angles are in degrees.", "free_energies": "A free energy adds to each method's energy the zero-point and thermal terms of a rigid rotor and harmonic oscillator, with Grimme's free-rotor entropy for soft modes, at 1 mol/L. Each state is the lowest arrangement that was found for it, with no symmetry number or entropy of conformers, so values are for one bond. Changes of conformer and of hydrogen bonds, the moves of protons away from an intermediate's centre or within the reactants' and products' complexes, and a metal's uptake of water are all taken to be fast.", "barriers_and_rates": "The barrier is the largest rise in free energy along the path, from the separate reactants, their complex, or any intermediate that is reached before that rise's top. B3LYP-D4, with estimated thermal terms, judges which minima off the path are so reached. But where such a minimum seemed deep enough to raise the barrier, and its way in lay within about 30 kJ/mol of that top, ωB97M-V at 25 °C settles it for all methods. Every method's barrier is along the path that is lowest by ωB97M-V, which needn't be its own lowest. Rates are Eyring's, with no tunnelling or recrossing. The continuum is that of pure water at 25 °C at every temperature, which is a rough stand-in for a hot or concentrated bath, and its own entropy is counted in the energy. Bringing molecules together costs a gas's entropy here, so a barrier from the separate reactants probably grows too fast with temperature, by roughly 15 kJ/mol in 100 K, and these rates give no reliable activation energy."}, "known_errors": "These calculations missed their check against measurements, in every method. On 31 measured rates of molecules in water, ωB97M-V's barriers are 13 kJ/mol (17%) off on average, which is over a hundredfold in rate. It orders 49 of 53 clearly different pairs of molecules' rates rightly, but its differences are about as far off as the measured ones are large. Against 19 etch rates of Si, Ge and their compounds, each taken as one site's barrier, it's 27 kJ/mol (30%) off, and orders only 16 of 21 clear pairs rightly, so it doesn't predict selectivities. Its 22 activation energies are 30 kJ/mol (51%) too low on average. No molecule tested an oxidation, fluoride's attack on Si, or any bond of Si or Ge but Si–O, and nothing tested HfO₂, ZrO₂, a low-k film or any III–V compound but AlN. For metals, ωB97M-V's barriers are 15 kJ/mol (29%) too low on average for eight exchanges on dissolved Al and Ga. Against nine etch rates of metals' oxides they are 44 (54%) too low, and order only 8 of 14 clear pairs rightly. Water's own path also runs in such a bath, so a barrier above water's doesn't mean that this etchant slows the step. In our own tests, three new searches in place of the one, with an earlier and less thorough way of following them up, moved 102 barriers by 4 kJ/mol (6%) on average, 13 of them by over 10, and by at most 26. Converging and vibrating the structures again in a triple-zeta basis on every atom moved 21 smaller cases' barriers by 1.2 kJ/mol (1.4%) on average, and by at most 4. The forces leave out the grid's response. Adding it, on a finer grid, moved 34 structures' free energies by 0.3 kJ/mol on average (0.4% of a typical barrier), and by at most 3.", "separate_reactants": {"about": "The zero of every level is the cluster alone at 1 mol/L, and the etchant together with its waters at 1 mol/L, each in the continuum. Its metal has taken up no more water there, so the other levels include any that it then binds.", "cluster": {"centre": "Hf6", "centre's_charge": 1.6, "centre's_neighbours": [{"atoms": "Hf6–N5", "group": "NH(Hf), which leaves", "length_ang": 2.068, "bond_order": 0.91, "charge": -1.07, "hydrogen_bonds_accepted": 0}, {"atoms": "Hf6–N7", "group": "NH₂", "length_ang": 2.078, "bond_order": 0.91, "charge": -1.01, "hydrogen_bonds_accepted": 0, "angle_from_the_leaving_atom": 111}, {"atoms": "Hf6–N8", "group": "NH₂", "length_ang": 2.075, "bond_order": 0.92, "charge": -1.01, "hydrogen_bonds_accepted": 0, "angle_from_the_leaving_atom": 110}, {"atoms": "Hf6–N9", "group": "NH₂", "length_ang": 2.07, "bond_order": 0.95, "charge": -1.0, "hydrogen_bonds_accepted": 0, "angle_from_the_leaving_atom": 111}], "highest_filled_eV": -8.891, "lowest_empty_eV": 0.683}, "etchant_with_its_waters": {"molecules": "OH⁻ + 3 H₂O", "highest_filled_eV": -9.85}}, "mechanism": "hydrolysis, in which the metal's uptake of water isn't counted as a step of its own", "lowest_path_found": [{"point": "the reactants' complex", "molecules": "Hf₂H₂₀N₇O₄⁻", "free_energy_at_25_C_kJ_per_mol": {"ωB97M-V": -338.0, "PBE0-D3(BJ)": -306.1, "r²SCAN-D4": -333.4, "LC-ωPBE-D3(BJ)": -345.6, "ωB97M-V in C-PCM": -321.2}, "energy_without_thermal_terms_by_ωB97M-V_kJ_per_mol": -463.0, "centre": "Hf6", "centre's_charge": 1.47, "centre's_neighbours": [{"atoms": "Hf6–N5", "group": "NH₂(Hf), which leaves", "length_ang": 2.32, "bond_order": 0.44, "charge": -0.98, "hydrogen_bonds_accepted": 0}, {"atoms": "Hf6–N7", "group": "NH₃", "length_ang": 2.535, "bond_order": 0.23, "charge": -0.81, "hydrogen_bonds_accepted": 0, "angle_from_the_leaving_atom": 82}, {"atoms": "Hf6–N8", "group": "NH₃", "length_ang": 2.44, "bond_order": 0.3, "charge": -0.8, "hydrogen_bonds_accepted": 0, "angle_from_the_leaving_atom": 79}, {"atoms": "Hf6–N9", "group": "NH₂", "length_ang": 2.142, "bond_order": 0.81, "charge": -1.03, "hydrogen_bonds_accepted": 0, "angle_from_the_leaving_atom": 159}, {"atoms": "Hf6–O12", "group": "O", "length_ang": 1.901, "bond_order": 1.36, "charge": -1.05, "hydrogen_bonds_accepted": 1, "angle_from_the_leaving_atom": 96}, {"atoms": "Hf6–O13", "group": "OH", "length_ang": 2.065, "bond_order": 0.74, "charge": -0.97, "hydrogen_bonds_accepted": 0, "angle_from_the_leaving_atom": 89}]}, {"point": "saddle 1", "what": "Between the two ends of its descents, Hf6–N5 breaks.", "unstable_mode_per_cm": "47i", "that_mode_mostly_changes": ["N5–Hf6"], "free_energy_at_25_C_kJ_per_mol": {"ωB97M-V": -278.4, "PBE0-D3(BJ)": -258.0, "r²SCAN-D4": -287.4, "LC-ωPBE-D3(BJ)": -290.1, "ωB97M-V in C-PCM": -226.2}, "energy_without_thermal_terms_by_ωB97M-V_kJ_per_mol": -413.7, "centre": "Hf6", "centre's_charge": 1.44, "centre's_neighbours": [{"atoms": "Hf6–N5", "group": "NH₂(Hf), which leaves", "length_ang": 3.292, "bond_order": 0.06, "charge": -1.0, "hydrogen_bonds_accepted": 0}, {"atoms": "Hf6–N7", "group": "NH₃", "length_ang": 2.411, "bond_order": 0.33, "charge": -0.8, "hydrogen_bonds_accepted": 0, "angle_from_the_leaving_atom": 70}, {"atoms": "Hf6–N8", "group": "NH₃", "length_ang": 2.432, "bond_order": 0.28, "charge": -0.81, "hydrogen_bonds_accepted": 0, "angle_from_the_leaving_atom": 67}, {"atoms": "Hf6–N9", "group": "NH₂", "length_ang": 2.192, "bond_order": 0.64, "charge": -1.02, "hydrogen_bonds_accepted": 1, "angle_from_the_leaving_atom": 92}, {"atoms": "Hf6–O12", "group": "O", "length_ang": 1.923, "bond_order": 1.25, "charge": -1.11, "hydrogen_bonds_accepted": 1, "angle_from_the_leaving_atom": 73}, {"atoms": "Hf6–O13", "group": "O", "length_ang": 1.905, "bond_order": 1.38, "charge": -1.11, "hydrogen_bonds_accepted": 0, "angle_from_the_leaving_atom": 162}]}, {"point": "the products' complex", "molecules": "HfH₁₁N₃O₃ + HfH₉N₄O⁻", "free_energy_at_25_C_kJ_per_mol": {"ωB97M-V": -292.0, "PBE0-D3(BJ)": -266.9, "r²SCAN-D4": -291.6, "LC-ωPBE-D3(BJ)": -298.8, "ωB97M-V in C-PCM": -283.6}, "energy_without_thermal_terms_by_ωB97M-V_kJ_per_mol": -405.5, "centre": "Hf6", "centre's_charge": 1.56, "centre's_neighbours": [{"atoms": "Hf6–N5", "group": "NH₃(Hf), which leaves", "length_ang": 5.101, "bond_order": 0, "charge": -0.79, "hydrogen_bonds_accepted": 0}, {"atoms": "Hf6–N7", "group": "NH₃", "length_ang": 2.441, "bond_order": 0.3, "charge": -0.8, "hydrogen_bonds_accepted": 0}, {"atoms": "Hf6–N8", "group": "NH₃", "length_ang": 2.446, "bond_order": 0.29, "charge": -0.8, "hydrogen_bonds_accepted": 0}, {"atoms": "Hf6–N9", "group": "NH₂", "length_ang": 2.113, "bond_order": 0.84, "charge": -1.02, "hydrogen_bonds_accepted": 0}, {"atoms": "Hf6–O11", "group": "OH", "length_ang": 2.026, "bond_order": 0.82, "charge": -0.92, "hydrogen_bonds_accepted": 0}, {"atoms": "Hf6–O12", "group": "OH", "length_ang": 2.031, "bond_order": 0.8, "charge": -0.94, "hydrogen_bonds_accepted": 0}, {"atoms": "Hf6–O13", "group": "OH", "length_ang": 2.075, "bond_order": 0.72, "charge": -0.93, "hydrogen_bonds_accepted": 0}]}], "barrier": {"at_25_C_kJ_per_mol": {"ωB97M-V": 59.6, "PBE0-D3(BJ)": 48.1, "r²SCAN-D4": 45.9, "LC-ωPBE-D3(BJ)": 55.5, "ωB97M-V in C-PCM": 95.0}, "range_over_the_methods_kJ_per_mol": 49.1, "that_range_as_percent_of_ωB97M-V's_barrier": 82, "by_ωB97M-V_it_runs": "from the reactants' complex to saddle 1", "its_parts_by_ωB97M-V_kJ_per_mol": {"energy_in_a_vacuum": 119.9, "the_continuum": -70.5, "zero_point_energy": 8.5, "thermal_enthalpy": -3.3, "minus_T_times_entropy": 5.0}, "the_same_rise_by_the_structures'_B3LYP-D4_kJ_per_mol": 39.6}, "rates": [{"celsius": 25, "barrier_by_ωB97M-V_kJ_per_mol": 59.6, "log10_of_the_rate_per_second_with_1_mol_per_L_of_etchant": {"ωB97M-V": 2.4, "PBE0-D3(BJ)": 4.4, "r²SCAN-D4": 4.7, "LC-ωPBE-D3(BJ)": 3.1, "ωB97M-V in C-PCM": -3.9}}, {"celsius": 80, "barrier_by_ωB97M-V_kJ_per_mol": 60.7, "log10_of_the_rate_per_second_with_1_mol_per_L_of_etchant": {"ωB97M-V": 3.9, "PBE0-D3(BJ)": 5.6, "r²SCAN-D4": 5.9, "LC-ωPBE-D3(BJ)": 4.5, "ωB97M-V in C-PCM": -1.4}}], "net_reaction": {"about": "That bond's reaction with the neutral reagent, between separate molecules in the continuum with no explicit water, each at 1 mol/L but for water, which is pure. Against eight measured equilibria, ωB97M-V's net reactions are 28 kJ/mol (109%) too favourable for the four in which HF replaces a borate's OH, and 6 (47%) off on average for the rest.", "smiles": "O + [NH2][Hf]([NH2])([NH2])[NH][Hf]([NH2])([NH2])[NH2] >> [NH2][Hf]([NH2])([NH2])[NH2] + [NH2][Hf]([NH2])([NH2])[OH]", "free_energy_at_25_C_kJ_per_mol": {"ωB97M-V": -61.2, "PBE0-D3(BJ)": -57.2, "r²SCAN-D4": -60.3, "LC-ωPBE-D3(BJ)": -61.9, "CCSD(T)": -56.2, "ωB97M-V in C-PCM": -59.7}, "energy_without_thermal_terms_by_ωB97M-V_kJ_per_mol": -36.9}, "starts_in_the_search": 11944, "series": ["M(NH₂)₃–NHM(NH₂)₃, in which what changes is the element M", "Hf(NH₂)₃–NHHf(NH₂)₃ with each etchant"], "structures_ang": {"the separate cluster": ["N -1.636 -1.747 -0.387", "Hf -1.432 -0.371 1.144", "N -0.614 -1.346 2.783", "N -3.282 0.423 1.657", "N -0.098 1.051 0.463", "Hf 1.358 0.716 -0.966", "N 2.168 -1.188 -0.769", "N 0.540 0.934 -2.861", "N 2.884 2.105 -0.796", "H -1.476 -2.754 -0.355", "H -1.847 -1.484 -1.351", "H 0.381 -1.440 2.992", "H -1.143 -1.744 3.560", "H -3.407 1.201 2.308", "H -4.195 0.182 1.270", "H -0.136 1.984 0.888", "H 3.156 -1.442 -0.781", "H 1.620 -2.030 -0.587", "H 0.810 0.411 -3.695", "H -0.271 1.509 -3.093", "H 3.250 2.737 -1.508", "H 3.370 2.293 0.083"], "the reactants' complex": ["N -0.174 -1.204 3.091", "Hf 1.567 -0.911 1.260", "N 2.797 -1.064 3.003", "N 1.236 1.407 1.725", "N -0.372 -0.380 0.088", "Hf -0.248 1.024 -1.756", "N -1.389 -0.949 -2.866", "N -2.558 1.393 -1.059", "N -0.756 1.883 -3.651", "O 1.187 -2.923 0.831", "O 2.921 -0.579 -0.027", "O 0.317 2.563 -0.794", "O 1.512 0.088 -2.296", "H -0.401 -0.334 3.579", "H -1.061 -1.575 2.743", "H 3.808 -0.927 3.010", "H 0.456 -3.376 1.272", "H 2.104 1.854 2.028", "H 0.915 1.900 0.865", "H -1.028 0.050 0.746", "H -1.204 -1.837 -2.394", "H -2.406 -0.879 -2.953", "H -3.196 0.621 -1.271", "H -2.645 1.567 -0.054", "H -0.684 2.874 -3.887", "H -1.193 1.416 -4.447", "H -1.032 -1.055 -3.819", "H 2.500 -1.164 3.975", "H 2.083 -0.170 -1.527", "H 0.548 1.599 2.457", "H 0.148 -1.856 3.810", "H -0.812 -1.273 -0.151", "H -2.939 2.217 -1.530"], "saddle 1": ["N -1.002 2.581 -2.173", "Hf -0.983 0.243 -1.497", "N -0.233 0.191 -3.799", "N 1.453 0.807 -1.263", "N -1.015 0.856 0.538", "Hf 1.202 -0.854 2.268", "N -0.257 0.357 3.756", "N -0.941 -1.992 2.104", "N 1.599 -2.201 0.585", "O -2.823 0.057 -1.896", "O -0.369 -1.703 -1.337", "O 2.083 0.719 1.601", "O 2.232 -1.558 3.708", "H -1.327 2.738 -3.130", "H -0.100 3.058 -2.095", "H 0.646 0.688 -3.964", "H -0.916 0.589 -4.449", "H 2.035 0.103 -1.723", "H 1.709 0.785 -0.252", "H -1.856 1.077 1.073", "H -0.625 -0.231 4.510", "H 0.254 1.119 4.210", "H -1.647 3.093 -1.565", "H -1.507 -2.076 2.951", "H 2.482 -2.079 0.083", "H 1.508 -3.208 0.745", "H -1.068 0.784 3.300", "H -0.878 -2.926 1.693", "H -0.077 -0.774 -4.103", "H 1.765 1.710 -1.627", "H 0.356 -1.895 -0.667", "H -0.233 1.351 0.969", "H -1.468 -1.410 1.445"], "the products' complex": ["N 1.404 1.219 -1.660", "Hf 1.636 -0.919 -2.041", "N -0.340 -1.278 -2.751", "N 1.439 -2.586 -0.640", "N 3.442 -0.481 -0.482", "Hf -1.214 0.103 1.521", "N -1.861 0.712 -0.753", "N -2.056 2.386 1.772", "N -0.670 0.060 3.562", "O 2.748 -1.216 -3.536", "O -0.826 -1.767 0.843", "O 0.540 0.975 0.982", "O -3.214 -0.335 1.853", "H 2.221 1.833 -1.636", "H 0.672 1.733 -2.154", "H -1.065 -1.792 -2.249", "H -0.635 -1.220 -3.727", "H 1.057 -3.469 -0.987", "H -2.858 0.572 -0.934", "H 4.004 0.334 -0.739", "H -1.352 0.153 -1.456", "H -1.663 1.691 -0.975", "H -2.477 2.512 2.696", "H -1.309 3.081 1.699", "H 0.247 0.302 3.940", "H -1.274 -0.185 4.346", "H -0.008 -2.039 0.336", "H -3.984 0.243 1.913", "H 3.070 -0.292 0.453", "H 2.146 -2.834 0.054", "H 0.860 1.113 0.042", "H 4.092 -1.265 -0.386", "H -2.771 2.658 1.092"]}, "run_times": ["search by a learned potential (OrbMol-v2) plus a model of solvation (33 atoms): 816 s on 32 vCPUs (Intel Xeon).", "convergence of saddles, with the descents to their ends, by B3LYP-D4 in C-PCM water, in PySCF, 2 runs (33 atoms): 1,050 to 1,326 s each on 16 vCPUs (Intel Xeon).", "relaxation of the lowest candidates by B3LYP-D4 in C-PCM water, in PySCF, 5 runs (33 atoms): 324 to 972 s each on 16 vCPUs (AMD EPYC, Intel Xeon).", "search by a learned potential (OrbMol-v2) plus a model of solvation, 9 runs (11 to 33 atoms): 43 to 803 s each on 16 vCPUs (AMD EPYC, Intel Xeon).", "vibrations by B3LYP-D4 in C-PCM water, in PySCF, 3 runs (33 atoms): 1,372 to 1,787 s each on 32 vCPUs (AMD EPYC, Intel Xeon).", "def2-TZVPD single points in PySCF, in four functionals in SMD water, and in ωB97M-V also in C-PCM and a vacuum, 5 runs (33 atoms): 970 to 1,317 s each on 8 vCPUs (AMD EPYC, Intel Xeon).", "relaxation of the lowest candidates by B3LYP-D4 in C-PCM water, in PySCF (22 atoms): 542 s on 8 vCPUs (AMD EPYC).", "vibrations by B3LYP-D4 in C-PCM water, in PySCF (22 atoms): 564 s on 16 vCPUs (AMD EPYC).", "relaxation of the lowest candidates by B3LYP-D4 in C-PCM water, in PySCF, 5 runs (3 to 13 atoms): 17 to 235 s each on 4 vCPUs (AMD EPYC).", "vibrations by B3LYP-D4 in C-PCM water, in PySCF, 5 runs (3 to 13 atoms): 7 to 298 s each on 4 vCPUs (AMD EPYC).", "search by a learned potential (OrbMol-v2) plus a model of solvation (3 atoms): 10 s on 4 vCPUs (AMD EPYC).", "def2-TZVPD single points in PySCF, in four functionals in SMD water, and in ωB97M-V also in C-PCM and a vacuum, 6 runs (3 to 22 atoms): 18 to 666 s each on 4 vCPUs (AMD EPYC, Intel Xeon)."]}